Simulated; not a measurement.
{"material": "amorphous Ge₂₅Se₄₆S₂₉", "nominal_atomic_percent": {"Ge": 25.0, "S": 29.0, "Se": 46.0}, "how_its_cells_were_made": "A learned potential (a NEP) cooled 6 melts of about 100 atoms (starting temperature 1200 K) at 0.7 K/ps, under 0.3 GPa, and another, PET-MAD, annealed them. VASP, in r²SCAN+rVV10 without spin, then relaxed each glass's atoms and volume at 0 K. The melts were cooled under a load, which was chosen to bring six trial glasses near their measured densities. So fast a quench leaves more disorder than a real glass has, and the composition may really crystallise or unmix.", "cell": "Number 5 of 6. One cell's values scatter about the glass's.", "atoms_in_the_cell": {"Ge": 25, "S": 29, "Se": 46}, "structure": {"method": "A learned potential's quench, last relaxed in r²SCAN+rVV10 by our DFT code.", "cubic_cell_side_angstrom": 14.532, "positions_angstrom": {"Ge": [[7.33, 7.98, 4.49], [9.48, 5.21, 11.06], [2.76, 4.29, 1.5], [6.59, 0.03, 10.46], [9.0, 14.24, 0.07], [14.05, 3.53, 1.94], [8.57, 10.66, 14.15], [0.35, 11.86, 1.43], [9.78, 2.89, 1.71], [8.76, 9.29, 6.8], [7.1, 0.75, 7.06], [9.61, 3.2, 8.14], [6.74, 12.6, 2.08], [0.21, 6.47, 11.9], [8.02, 4.94, 3.07], [13.85, 9.27, 11.71], [4.69, 6.03, 3.94], [0.19, 13.38, 10.07], [5.53, 9.87, 12.51], [8.39, 7.55, 12.68], [6.65, 11.95, 8.04], [12.08, 4.18, 9.16], [4.21, 4.07, 9.72], [14.29, 0.53, 2.64], [5.81, 13.18, 4.79]], "S": [[5.56, 4.91, 8.09], [11.55, 4.43, 11.31], [7.67, 3.59, 1.33], [11.67, 10.07, 5.09], [5.12, 8.18, 4.35], [1.25, 0.63, 10.93], [1.39, 6.46, 13.82], [9.77, 8.79, 13.94], [7.86, 13.24, 3.92], [11.49, 2.07, 8.67], [5.4, 0.66, 5.64], [8.76, 5.41, 13.16], [4.67, 12.78, 2.92], [8.11, 7.11, 2.56], [2.61, 1.9, 4.09], [13.53, 12.75, 11.87], [4.11, 10.67, 14.04], [7.66, 10.06, 8.63], [10.64, 5.18, 7.77], [8.25, 13.4, 7.45], [5.53, 12.67, 9.84], [1.06, 4.93, 2.78], [14.02, 11.99, 6.99], [6.8, 13.97, 0.35], [13.53, 10.45, 0.39], [13.25, 13.13, 2.36], [8.17, 10.01, 4.77], [4.45, 9.51, 10.54], [6.11, 1.52, 8.87]], "Se": [[1.98, 13.3, 0.26], [8.12, 3.6, 9.95], [10.03, 0.56, 2.02], [12.54, 7.35, 12.14], [8.12, 7.0, 6.49], [2.94, 5.29, 5.4], [2.93, 12.27, 12.95], [12.43, 11.05, 11.03], [2.1, 4.3, 13.74], [9.09, 7.48, 10.4], [7.15, 10.35, 1.49], [5.12, 11.5, 6.31], [5.16, 3.22, 11.76], [12.65, 4.98, 0.7], [1.05, 8.21, 10.48], [8.95, 14.32, 10.88], [1.67, 14.45, 3.91], [3.97, 6.25, 7.3], [12.24, 8.09, 4.35], [1.73, 11.63, 9.54], [11.03, 9.9, 7.19], [1.83, 10.66, 2.91], [10.2, 4.18, 3.65], [7.44, 11.23, 12.16], [2.84, 0.75, 9.37], [6.4, 4.56, 4.74], [0.38, 1.72, 0.68], [0.62, 9.6, 13.66], [1.12, 8.43, 2.85], [6.14, 7.79, 13.41], [13.04, 2.25, 3.69], [10.28, 12.26, 14.42], [5.26, 7.59, 9.9], [4.34, 6.04, 1.6], [11.34, 3.22, 14.46], [3.89, 2.34, 2.35], [1.65, 11.92, 7.18], [0.43, 4.3, 10.96], [14.26, 4.94, 8.82], [8.67, 2.27, 6.18], [9.2, 1.19, 12.73], [5.24, 0.88, 12.2], [14.53, 7.93, 4.84], [2.59, 2.84, 8.41], [13.52, 13.88, 8.06], [3.84, 6.02, 11.07]]}}, "density": {"method": "The volume that VASP's r²SCAN+rVV10 gave after the learned potential's quench.", "known_error": "It was about 4% under the measured density in 32 chalcogenide glasses and films.", "g_per_cm3": 3.45}, "thermal_conductivity": {"method": "Calculated by the harmonic theory of Allen and Feldman, in r²SCAN+rVV10 without spin, by our plane-wave PAW DFT code. That relaxed the cell's atoms again at its volume, to 0.003 eV/Å, and found its force constants by perturbation theory, at 300 eV and Γ. They were interpolated to 4×4×4 wavevectors, with the long-ranged forces of the Born charges. A mode's diffusivity sums its couplings to the others by the heat flux, and we gave that sum's delta function a Gaussian's standard deviation of 0.48 meV, which is four spacings of the lower half of the modes. The modes have Bose–Einstein statistics, and the structure is frozen at every temperature. Anharmonicity, the long free paths of sound waves, any electrons' heat and a film's interfaces are left out.", "known_error": "It usually reads low, and it failed its check on changes. For about 35 chalcogenide glasses and films at room temperature, it gave a median of about 0.75 of the measured value, and 0.6 to 1.15 for eight in ten. Most bulk selenides read about 0.7, as did Ge₂Sb₂Te₅, the best-measured film, while one laboratory's films and two Te-rich glasses mostly read high. It followed the changes among bulk Ge–Ga–Se glasses, but among like tellurides it did worse than assuming none. Other temperatures are unchecked, and many such glasses soften or crystallise below 600 K.", "cautions": ["Some of these results are doubtful; see the notes after them."], "at_300_k_w_per_m_k": 0.147, "along_x_y_and_z_at_300_k_w_per_m_k": [0.126, 0.177, 0.138], "by_temperature_w_per_m_k": {"100 K": 0.129, "150 K": 0.138, "200 K": 0.143, "250 K": 0.145, "300 K": 0.147, "400 K": 0.148, "500 K": 0.149, "600 K": 0.149}, "notes_on_the_results": {"cautions": ["In this cell, some interpolated modes away from Γ are imaginary, and are left out."]}}, "dielectric_response": {"method": "Perturbation theory in r²SCAN+rVV10 by our DFT code, on one shifted k-point, with the ions' part from the harmonic modes at Γ. One soft mode can dominate that part in a cell.", "known_error": "These weren't checked against measurements, and defect levels in a quenched cell's gap can inflate them. In 99 chalcogenide cells the electronic constant was a median 6% above that of a method in VASP, and the static one 9%.", "electronic_dielectric_constant": 5.18, "static_dielectric_constant": 6.54, "mean_born_charges_e": {"Ge": 2.39, "S": -1.15, "Se": -0.58}}, "run_times": ["r²SCAN+rVV10 relaxation, perturbation theory with a field and Allen–Feldman sums in our DFT code (100 atoms): 972 s on 16 vCPUs (AMD EPYC)."]}